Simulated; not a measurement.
{"formula": "XeF4", "space_group": "P2_1/c", "property": "effective masses", "method": {"name": "r²SCAN+rVV10 without spin–orbit coupling or phonons, as the bare bands' conductivity masses, averaged over each edge's carriers at 300 K", "program": "The DFT code and BoltzTraP2 26.3.1"}, "notes": ["A carrier's mass is the harmonic mean over directions.", "The distance to the next band is the least at one k-point, among the states within 0.1 eV of the edge.", "Spin–orbit coupling on its heavy atoms can change the masses markedly.", "Coordinates of k are in the reciprocal axes of the conventional cell.", "The remaining notes are on the crystal's structure and ground state.", "In a crystal of molecules, the gap in r²SCAN+rVV10 was typically 35 to 45% narrower than by G₀W₀ in our tests.", "With spin–orbit coupling a gap in r²SCAN+rVV10 is usually too narrow, so it needn't be nearer the real one than the gap without."], "caution": "Some of these results are doubtful; see the notes after them.", "values": {"electron_mass_mₑ": 2.6, "electron_masses_by_direction_mₑ": {"at 9° from c": 1.7, "at 9° from the normal to the bc plane": 3.3, "along b": 3.8}, "electron_density_of_states_mass_mₑ": 7.1, "effective_density_of_conduction_states_at_300_K_per_cm3": 4.8e+20, "conduction_bottom_at": "near k = (0.47, 0, −0.6)", "distance_to_the_next_conduction_band_eV": 0.0, "hole_mass_mₑ": 3.1, "hole_masses_by_direction_mₑ": {"along c": 1.8, "along b": 2.9, "normal to the bc plane": 14}, "hole_density_of_states_mass_mₑ": 4.0, "effective_density_of_valence_states_at_300_K_per_cm3": 2e+20, "valence_top_at": "Γ", "distance_to_the_next_valence_band_eV": 0.49}, "structure": {"cell": {"a": 4.736, "b": 5.717, "c": 6.767, "beta": 121.34}, "sites": [["Xe", "2a", 0, 0, 0], ["F", "4e", 0.0575, 0.0217, 0.3087], ["F", "4e", 0.4246, 0.6646, 0.6361]], "relaxed_in": "r²SCAN+rVV10", "starting_structure": "a calculated one from the Materials Project"}, "ground_state": {"method": "r²SCAN+rVV10", "program": "dft", "energy_above_hull_meV_per_atom": 0, "magnetic_order": "none"}, "notes_on_the_results": {"on_the_method": {"known_error": "We have no test on crystals of molecules or on bands as narrow as its holes', whose masses depend strongly on the functional, and whose real carriers often hop as small polarons."}}, "run_times": {"this_property": ["r²SCAN+rVV10 single point with band energies, 5 runs (10 atoms, 60 k-points): from 6 s (bands at 106 k-points) to 21 s (bands at 320 k-points) on 16 vCPUs (AMD EPYC), summing to 48 s.", "r²SCAN+rVV10 single point with band energies (10 atoms, 60 k-points, bands at 1 k-point): 8 s on 4 vCPUs (AMD EPYC).", "BoltzTraP2, band interpolation and Boltzmann transport (10 atoms, 6 bands, 613 irreducible k-points): 7 s on 4 vCPUs (AMD EPYC).", "Together these used 14 vCPU-minutes."]}}